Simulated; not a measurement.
{"material": "amorphous Si₂₀As₁₃Se₆₇", "family": "selector and phase-change alloys", "design": {"base": "Se", "second": "Si", "second_percent": 20, "third": "As", "third_percent": 13, "fourth": null, "fourth_percent": 0}, "nominal_atomic_percent": {"As": 13.0, "Se": 67.0, "Si": 20.0}, "method": "One cell of this glass, which learned potentials quenched from the melt and DFT then relaxed. One cell's values scatter about the glass's. The melts were cooled under a load, which was chosen to bring six trial glasses near their measured densities. So fast a quench leaves more disorder than a real glass has, and the composition may really crystallise or unmix. VASP then calculated the cells in r²SCAN+rVV10 at one k-point, without spin. A cell counts as relaxed if no force is over 0.15 eV/Å. A learned potential proposes how the ions follow a strain or a field, and directions in which it slides are pinned. That can leave one cell's modulus a fifth too high. The moduli are Voigt's averages, an upper bound. Neighbours are counted within 0.4 Å of the sum of their covalent radii but not across four-membered rings, and their means are over the atoms. The mean bond length averages each kind of bond's median. The formation energy is from the elements' crystals and molecules, whose runs had their own cutoff and k-meshes, with no correction. The electrons' responses are plain r²SCAN's. The spectrum is of independent electrons on a finer mesh, with the empty bands raised by HSE06's shift. Tauc's line is fitted where α is 100,000 to 400,000 per cm. The index is at 1550 nm, from that spectrum alone. The index leaves out the defects' absorption, below the Tauc gap or under 0.25 eV in r²SCAN. A nearly gapless cell's index can be a fifth from the others'.", "check_against_measurements": {"summary": "Against measurements on chalcogenide films and glasses, this method's mean error, and its root-mean-square error in a change, were: density 3% low and 4% (32 cases, and 1 with no value); Young's modulus 14% low and 20% (32 cases); index 7% high and 11% (18 cases); dielectric constant κ 4% high and 24% (8 cases, and 2 with no value); Tauc gap 22% low and 29% (27 cases). Over amorphous materials of all sorts, they were 1% high and 2% for 50 bond lengths, and 1% high and 13% for 53 coordination numbers. Between like materials the Tauc gap did no better than predicting no change. There were too few cases to judge dielectric constant κ. No formation energy or thermal conductivity was compared.", "properties": {"density": {"bar": "met", "least_change_taken_as_resolved": "10%"}, "Young's modulus": {"bar": "missed, with an error in a change of 20%, against a bar of 13% and 44% for predicting no change", "least_change_taken_as_resolved": "22%"}, "refractive index": {"bar": "missed, with an error in a change of 11%, against a bar of 3.5% and 22% for predicting no change", "least_change_taken_as_resolved": "13%"}, "mean bond length": {"bar": "missed, with an error in a change of 2.7% among films, against a bar of 2% and 22% for predicting no change", "least_change_taken_as_resolved": "4%"}, "mean coordination number": {"bar": "missed, with an error in a change of 13% (15% among films), against a bar of 10% and 69% for predicting no change", "least_change_taken_as_resolved": "17%"}}, "failed": {"Tauc gap, between like materials": "an error in a change of 29%, against a bar of 9% and 24% for predicting no change"}}, "atoms_in_the_cell": {"As": 12, "Se": 66, "Si": 20}, "density_g_per_cm3": 3.7, "youngs_modulus_gpa": 12.149, "mean_coordination": 2.531, "mean_bond_length_angstrom": 2.334, "formation_energy_ev_per_atom": -0.27, "bulk_modulus_gpa": 11.613, "shear_modulus_gpa": 4.582, "failures": [], "structure_from_the_learned_potential": {"cubic_cell_side_angstrom": 14.402, "positions_angstrom": {"As": [[7.762, 4.951, 8.61], [10.559, 5.861, 7.143], [7.143, 8.679, 7.561], [7.169, 0.15, 5.628], [7.343, 10.16, 3.844], [13.805, 4.894, 2.633], [0.821, 7.864, 5.433], [0.477, 5.501, 6.221], [12.98, 0.539, 0.768], [4.84, 4.49, 5.545], [4.349, 12.951, 7.154], [1.753, 0.981, 1.27]], "Se": [[4.496, 13.797, 13.707], [5.005, 12.409, 10.544], [7.035, 2.569, 8.271], [1.031, 2.61, 8.208], [9.112, 13.831, 6.925], [3.876, 4.876, 7.732], [7.238, 11.029, 8.159], [8.946, 11.556, 6.569], [11.104, 0.109, 3.676], [9.771, 12.324, 1.272], [9.864, 5.161, 1.734], [13.764, 5.997, 8.319], [1.692, 0.397, 5.238], [10.085, 4.604, 9.119], [8.029, 2.256, 4.82], [6.941, 4.422, 11.47], [11.571, 10.647, 3.871], [1.034, 11.183, 4.36], [13.101, 3.573, 10.976], [12.964, 4.784, 4.883], [6.729, 10.226, 1.487], [13.262, 8.87, 6.404], [13.518, 12.656, 1.378], [2.231, 4.813, 10.745], [2.864, 3.847, 4.258], [2.143, 8.418, 7.375], [13.517, 7.297, 2.408], [6.085, 4.223, 2.259], [1.552, 11.903, 12.134], [5.162, 8.221, 8.845], [1.477, 8.4, 11.086], [8.029, 7.82, 3.659], [8.745, 10.143, 12.358], [7.404, 13.241, 3.636], [4.975, 0.977, 2.881], [5.107, 9.948, 4.905], [10.491, 1.182, 9.742], [10.468, 6.61, 12.458], [8.521, 7.865, 9.366], [10.362, 8.822, 1.095], [13.222, 12.707, 6.586], [4.269, 1.771, 10.704], [2.707, 6.57, 1.415], [0.738, 9.59, 0.316], [10.93, 11.741, 9.581], [3.668, 0.755, 6.524], [14.266, 6.008, 13.494], [10.451, 8.116, 8.084], [13.718, 14.262, 10.301], [8.303, 5.569, 6.306], [8.406, 1.428, 1.208], [0.445, 0.868, 13.666], [13.222, 2.222, 7.471], [12.244, 9.748, 12.439], [4.243, 9.931, 13.242], [2.204, 12.188, 7.915], [11.843, 3.868, 1.535], [10.881, 13.337, 12.693], [4.764, 6.89, 5.087], [4.412, 12.195, 4.839], [14.19, 1.649, 2.569], [7.478, 0.655, 11.559], [7.259, 6.974, 14.378], [3.578, 6.534, 13.6], [8.423, 3.654, 13.189], [2.774, 3.065, 0.661]], "Si": [[0.659, 7.367, 0.76], [9.112, 5.67, 14.012], [6.461, 2.379, 10.448], [12.674, 1.771, 9.628], [0.318, 4.326, 9.555], [1.999, 9.78, 12.822], [9.175, 14.124, 2.514], [1.7, 6.442, 12.246], [13.367, 10.853, 5.255], [8.14, 8.455, 1.477], [1.042, 12.744, 6.052], [6.925, 2.157, 2.799], [11.523, 13.708, 10.546], [10.661, 11.246, 11.79], [3.809, 12.011, 12.446], [5.307, 14.38, 11.649], [4.108, 3.062, 2.503], [3.969, 7.108, 7.206], [11.621, 12.542, 2.594], [10.363, 8.765, 13.227]]}}, "structure_relaxed_by_dft": {"cubic_cell_side_angstrom": 14.414, "positions_angstrom": {"As": [[7.886, 4.882, 8.54], [10.247, 5.952, 6.435], [7.119, 8.728, 7.508], [7.138, 0.199, 5.702], [7.162, 10.13, 3.997], [13.896, 4.776, 2.61], [0.881, 7.894, 5.424], [0.556, 5.529, 6.21], [12.963, 0.485, 0.718], [4.761, 4.466, 5.472], [4.35, 13.033, 7.134], [1.753, 0.887, 1.223]], "Se": [[4.516, 13.872, 13.773], [4.887, 12.63, 10.541], [7.079, 2.517, 8.285], [0.998, 2.638, 8.2], [9.051, 13.874, 7.048], [3.927, 4.792, 7.721], [7.224, 11.051, 8.218], [8.961, 11.602, 6.652], [11.16, 0.09, 3.693], [9.717, 12.361, 1.303], [9.986, 5.203, 1.899], [13.637, 5.966, 8.186], [1.68, 0.442, 5.248], [10.278, 4.647, 8.463], [8.04, 2.288, 4.86], [7.52, 4.452, 11.334], [11.579, 10.638, 3.89], [1.034, 11.261, 4.359], [13.058, 3.635, 10.956], [13.157, 4.57, 4.882], [6.684, 10.175, 1.594], [13.337, 8.901, 6.405], [13.471, 12.593, 1.338], [2.159, 4.899, 10.668], [2.76, 3.811, 4.219], [2.12, 8.328, 7.47], [13.607, 7.214, 2.484], [6.016, 4.228, 2.272], [1.533, 11.944, 12.264], [5.236, 8.085, 8.857], [1.505, 8.469, 11.128], [8.086, 7.867, 3.774], [8.767, 10.092, 12.342], [7.476, 13.242, 3.757], [4.97, 0.964, 2.962], [4.854, 9.955, 4.914], [10.473, 1.187, 9.778], [10.48, 6.548, 12.568], [8.703, 7.879, 9.109], [10.359, 8.861, 1.126], [13.212, 12.716, 6.621], [4.449, 2.047, 10.945], [2.754, 6.471, 1.36], [0.852, 9.58, 0.406], [10.992, 11.733, 9.619], [3.627, 0.826, 6.564], [14.285, 6.052, 13.526], [10.377, 8.177, 7.52], [13.71, 14.327, 10.391], [7.859, 5.678, 6.238], [8.383, 1.44, 1.282], [0.431, 0.822, 13.64], [13.208, 2.155, 7.482], [12.262, 9.711, 12.509], [4.308, 10.026, 13.217], [2.216, 12.235, 7.915], [11.852, 3.763, 1.647], [10.881, 13.313, 12.733], [4.591, 6.872, 5.053], [4.383, 12.262, 4.817], [14.182, 1.542, 2.538], [7.566, 0.617, 11.605], [7.3, 6.909, 0.127], [3.59, 6.61, 13.559], [8.487, 3.587, 13.378], [2.758, 2.988, 0.645]], "Si": [[0.705, 7.354, 0.808], [9.172, 5.611, 14.19], [6.677, 2.431, 10.517], [12.655, 1.793, 9.649], [0.237, 4.382, 9.497], [2.053, 9.813, 12.889], [9.19, 14.158, 2.586], [1.683, 6.484, 12.24], [13.385, 10.89, 5.255], [8.153, 8.449, 1.568], [1.021, 12.805, 6.072], [6.899, 2.188, 2.864], [11.516, 13.727, 10.591], [10.691, 11.214, 11.817], [3.8, 12.117, 12.479], [5.343, 0.109, 11.736], [4.064, 3.022, 2.505], [3.957, 7.044, 7.235], [11.598, 12.52, 2.594], [10.365, 8.725, 13.271]]}}, "run_times": ["melt and quench on a learned NEP in LAMMPS, and an anneal on PET-MAD-S 1.6, 6 runs (98 to 102 atoms): 1,008 to 1,158 s each on 4 vCPUs (AMD EPYC).", "r²SCAN+rVV10 relaxation in VASP, 6 runs (98 to 102 atoms): 344 to 1,510 s each on 16 vCPUs (AMD EPYC, Intel Xeon).", "r²SCAN response to a field in VASP, 4 runs (98 to 102 atoms): 769 to 2,119 s each on 16 vCPUs (AMD EPYC, Intel Xeon).", "r²SCAN+rVV10 force constants in VASP, 4 runs (98 to 102 atoms): 693 to 988 s each on 16 vCPUs (AMD EPYC).", "r²SCAN+rVV10 elastic constants in VASP, 6 runs (98 to 102 atoms): 870 to 1,180 s each on 16 vCPUs (AMD EPYC, Intel Xeon).", "HSE06 levels in VASP, 4 runs (98 to 102 atoms): 182 to 283 s each on 16 vCPUs (AMD EPYC).", "r²SCAN optical spectrum in VASP, 4 runs (98 to 102 atoms): 376 to 1,246 s each on 16 vCPUs (AMD EPYC, Intel Xeon)."]}